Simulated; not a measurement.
{"formula": "EuGa2", "space_group": "P6/mmm", "property": "magnetic ordering temperature, exchange couplings and magnons", "method": {"name": "r²SCAN+U (U = 5.4 eV on Eu) linear response, with a classical Monte Carlo", "program": "The DFT code and UppASD 6.0.2", "known_error": "In our tests on seven compounds of Eu that r²SCAN makes ferromagnetic metals, its model ordered at 0.6 to 4.4 times the measured temperature, and found a lower order than ferromagnetism in the six that are really antiferromagnets."}, "notes": ["The spins are turned slightly, with all the electrons free to relax, and the energy is mapped on E = −Σ J e·e over pairs of unit vectors, so a positive J favours parallel spins.", "The response is on a k-mesh of 378 points, with 132 empty bands and a smearing of 0.1 eV.", "The model leaves out anisotropy, which can hold a collinear order against a small gain.", "The Curie–Weiss temperature is much rougher than an ordering temperature, and can have the wrong sign where couplings compete.", "A coupling's neighbours are the number of such pairs that an atom of its first site has, on average.", "The remaining notes are on the crystal's structure and ground state.", "r²SCAN puts Eu's filled 4f levels too high, which narrows the gap of a compound of divalent Eu or closes it, and its volume can be 5% too small.", "r²SCAN can choose the wrong magnetic order in a metal."], "caution": "Some of these results are doubtful; see the notes after them.", "values": {"neel_temperature_K": null, "mean_field_temperature_K": null, "curie_weiss_temperature_K": 3.5, "model_keeps_the_order": false, "magnon_bandwidth_meV": null, "mean_spins_with_what_they_induce_μB": {"Eu": 7.18}, "chief_couplings": [{"pair": "Eu–Eu", "distance_Å": 4.27, "neighbours": 4, "spins": "opposed", "J_meV": -0.35}, {"pair": "Eu–Eu", "distance_Å": 4.27, "neighbours": 2, "spins": "parallel", "J_meV": -0.12}, {"pair": "Eu–Eu", "distance_Å": 4.51, "neighbours": 2, "spins": "parallel", "J_meV": 2.24}, {"pair": "Eu–Eu", "distance_Å": 6.21, "neighbours": 12, "spins": "67% opposed", "J_meV": {"from": -0.33, "to": -0.22}}, {"pair": "Eu–Eu", "distance_Å": 8.54, "neighbours": 6, "spins": "67% opposed", "J_meV": -0.35}, {"pair": "Eu–Eu", "distance_Å": 8.67, "neighbours": 12, "spins": "33% opposed", "J_meV": 0.46}, {"pair": "Eu–Eu", "distance_Å": 9.02, "neighbours": 2, "spins": "parallel", "J_meV": -0.37}, {"pair": "Eu–Eu", "distance_Å": 9.98, "neighbours": 12, "spins": "67% opposed", "J_meV": -0.1}]}, "structure": {"cell": {"a": 4.271, "c": 4.512}, "sites": [["Eu", "1a", 0, 0, 0], ["Ga", "2d", "1/3", "2/3", 0.5]], "relaxed_in": "r²SCAN", "starting_structure": "a calculated one from the Materials Project"}, "ground_state": {"method": "r²SCAN", "program": "dft", "energy_above_hull_meV_per_atom": 0, "magnetic_order": "antiferromagnetic"}, "notes_on_the_results": {"notes": ["In this calculation it is a metal.", "All of one atom's couplings add up to: Eu +8.82 meV. In such a sum each counts as positive where it favours this order. The model fades them out between 7 and 14 Å, and each sum is of the faded ones, though the chief couplings are given whole. Pairs that the crystal's symmetry relates have different couplings in this order, which no Heisenberg model on a rigid lattice would give. One cause may be that the order strains the cell, so that the pairs' lengths differ from those listed by up to 0.02 Å. The couplings are therefore averaged, and then add up to: Eu +8.21 meV. In the model, parallel spins lie 3.6 meV per spin above this order, with the structure held.", "Cooled in UppASD, the model ends in a spiral or canted state, 2.2 meV per spin below this order. That gain is 34.5% of the cooled state's energy. In that state the Eu–Eu pairs at 6.21 Å that are parallel in this order have a mean cosine of −0.50, and the Eu–Eu pairs at 8.67 Å that are opposed in this order have a mean cosine of +1.00. That is for the averaged couplings. With those that were calculated, a small turn lowers this order's energy markedly, so a canted state or another order may lie lower.", "In a classical Monte Carlo (UppASD) the cooled state orders at 40 K, against 48 K in mean field. Since that state isn't the collinear order that was calculated, neither of its temperatures is given as a value. Couplings from small turns may not hold so far from the calculated order, so they suggest only that turning some spins would lower it."]}, "run_times": {"this_property": ["r²SCAN+U single point (12 atoms, 48 k-points, spin-polarised, light settings): 10 s on 4 vCPUs (AMD EPYC).", "r²SCAN+U single point with exchange couplings (12 atoms, 378 k-points, spin-polarised): 28 min on 16 vCPUs (AMD EPYC).", "UppASD, classical Heisenberg Monte Carlo temperature scan with the model's ground state (4 spins and 300 couplings per cell, supercells of some thousands of spins): 50 s on 16 vCPUs (Intel Xeon).", "Together these used 7.6 vCPU-hours."]}}